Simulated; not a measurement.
{"property": "capture of carriers at a defect's level", "host": "β-Ga₂O₃", "formula": "Ga2O3", "space_group": "C2/m", "defect": "Al on a site of Ga next to a vacancy of O", "symbol": "Al_Ga–v_O", "level": "(+2/+1)", "lies_on": "site 1 of O's 3 kinds (3 Ga at a mean 1.91 Å in the crystal) and site 2 of Ga's 2 kinds (6 O at a mean 2.00 Å in the crystal)", "method": "Every value is calculated by DFT, and not measured, in our plane-wave PAW DFT code. Each is under its method's name: the screened hybrid HSE06; DD-r²SCAN, which is r²SCAN with a share of 1/ε∞ = 0.265 of unscreened exact exchange; the middle-range hybrid HISS; or plain r²SCAN, whose gap is too narrow. The cell has 170 sites, on r²SCAN's lattice, with one mean-value k-point and smooth cutoffs centred on 510 eV (HSE06 and HISS) and 540 eV (DD-r²SCAN and r²SCAN). Each charge's start came from a search of many sites, shapes and spins in r²SCAN and HSE06, on an earlier build. HSE06 relaxed those starts. To find two states that a downhill path joins, one charge's structure is then given the other charge and relaxed. Each method relaxed both states at those spins, and followed each along the line through the minima, with closed shells kept unpolarised. Lower electronic states were searched for at both minima's structures, and not at the other points. The points take a looser SCF tolerance than the default, which moved a test's energy by under 0.2 meV. Where the carrier leaves its orbital on the defect, the difference of the two curves is extended as a straight line. Levels have Kumagai and Oba's correction (Phys. Rev. B 89, 195205), and count from that method's own band edges. The ions beyond the cell are added, as a second vibration that a point charge displaces, to the relaxation energies, Huang–Rhys factors, light, barriers and cross-sections. Cross-sections follow Alkauskas, Yan and Van de Walle (Phys. Rev. B 90, 075202), on each method's anharmonic curves. All take HSE06's electron–phonon coupling with the bands within 26 meV of the edge, uncorrected for the cell's charge, and a point charge's Sommerfeld factor at HSE06's harmonic mean mass. That analysis is by our own code. There is no spin–orbit coupling, dispersion term, vibrational entropy or narrowing of the gap by vibrations.", "lab_check": {"result": "This kind missed most of the marks that were set before it was compared with measurements. Only its levels passed. The figures are HSE06's, mostly for Si, Ge and GaN, and no gate oxide or silicon nitride was checked.", "levels": "Passed in HSE06 and DD-r²SCAN, and missed in the other two. 55 of 57 were found, and missed by 0.13 eV on average (10% of the gap), and by up to 0.67. DD-r²SCAN's missed by 0.13, HISS's by 0.18 and r²SCAN's by 0.28. Differences within a host missed by 0.14 eV, which is 90% of their mean size, though those over 0.2 eV had the right sign in 93% of pairs. The only three in oxides (Ga₂O₃ and ZnO) were all about 0.4 eV too shallow (34 to 71% of their depth). HSE06's gaps of GaN and AlN are 8% too narrow, and the other hybrids' 5 to 16% too wide. Oxides' gaps may be further off.", "relaxation_energies": "Missed. 20 were too large by 0.17 eV on average (53% of the measured mean), as an offset and not a factor, and the other hybrids' were larger still. In GaN about 0.07 eV of that comes from how the measured ones are defined. Changes within a host were good to 28%, and those over 0.1 eV had the right sign in 96% of pairs. Ten phonon energies were 37% too low, largely as they leave out the ions beyond the cell.", "light": "Missed. All 16 energies were too low, by 0.45 eV on average (17%; DD-r²SCAN's missed by 12% and HISS's by 11%) and by up to 1.3 in ZnO, though changes over 0.2 eV within a host all had the right sign. Ten widths in GaN were within 11% on average, but their order was unreliable.", "cross_sections": "Missed badly. 30 of 44 got a value. The 16 that release under three times their relaxation energy were off by a median factor of 10, and by up to 10⁵. The other 14 were off by a median factor of about 6,000, and by up to 10¹⁰ or more, nearly all too low, as were all 7 at attractive centres.", "barriers": "Missed. The cross-sections' own had a value for only 11, which missed by 0.02 eV on average, or as much as their size. Of the 16 classical barriers on the curves, 8 were under 0.1 eV, and the rest were 0.12 to 2.3 eV. So a high barrier or a small cross-section here doesn't show that the real capture is slow."}, "known_error": "A random sample, of 69 levels of 25 defects, was repeated in HSE06 in a cell about twice as large, at one k-point. In gaps over 2 eV the levels moved by 0.3% of the gap on average, the relaxation energies by 1.5% of their mean and the barriers by 5% of theirs. In narrower gaps those were 1.3%, 7% and 27%, the last mostly in a few cases. Cross-sections typically moved under twofold, but at worst by over 10⁵ (in Ge). By the later, fuller set of those repeats, about one in nine distances between the minima, and one in seven Huang–Rhys factors, moved by 10% or more. Searching 26 crossings in all coordinates changed their barriers by about 20% of their mean, and lowered 5 by over 0.1 eV. In a small cell, VASP's HSE06 repeated 172 sums of the two relaxation energies to 0.3% of their mean in the wider gaps, and to 0.5% in the narrower. In one more it ended in another electronic state, and was 55% higher. A barrier that rests on an extended curve is rough. Searching 61 defects again, with three times the random moves, found a lower state at 7 of their 183 stable charges (4%).", "definitions": "Q is the mass-weighted distance along the straight line from the higher charge's minimum (x = 0) to the lower's (x = 1). A charge's relaxation energy is its energy at the other's structure above its own minimum. Its phonon energy is from the cell's curvature along Q about that minimum, and its Huang–Rhys factor counts the phonons in its relaxation. A barrier on the curves is the least classical energy at which the two states meet, with the carrier at its band's edge. Tunnelling or a crossing off the line can make a real activation energy far lower, and a repulsive centre's field adds to it. Marcus's is (released − λ)²/4λ, for the mean relaxation energy λ, where the two are within twofold. A capture is inverted if it releases more than the final charge's relaxation energy. Light's energies are vertical ones, between the level and that band's edge. They're given where they lie in the gap and both charges keep the carrier on the defect, and don't show that it glows. A width is at half height, for a Gaussian. It takes one vibration along the line for all those in the cell, and so is narrower than they would give wherever soft and stiff ones both take part. A cross-section is for direct capture by many phonons alone, into one final structure, and is the coefficient over √(3kT/m), with the density-of-states mass. It leaves out capture through excited or hydrogen-like states, other vibrations, Auger capture and light, so a real one can be far larger. The carrier is taken to be in its band, though many oxides trap holes by themselves. A host's atom between the sites, with an empty site beside it, has sometimes just swung aside by about 1 Å, with its bonds whole. A small v is a vacancy.", "notes_with_values_in_HSE06_unless_they_name_another_method": ["In this host HSE06 traps a hole with no defect, about 0.24 eV from its band's edge. So a defect binds one only by as much as its level is deeper than that.", "Some of these results are doubtful; see the notes after them."], "band_gap_eV": {"HSE06": 4.21, "DD-r²SCAN": 5.54, "HISS": 5.39, "r²SCAN": 3.02}, "level_above_valence_band_eV": {"HSE06": 3.18, "DD-r²SCAN": 3.87, "HISS": 3.89, "r²SCAN": 2.21}, "distance_between_the_minima_u½Å": {"HSE06": 9.05, "DD-r²SCAN": 8.59, "HISS": 7.98, "r²SCAN": 9.25}, "longest_move_of_an_atom_Å": {"HSE06": 1.02, "DD-r²SCAN": 0.97, "HISS": 0.9, "r²SCAN": 1.04}, "part_of_each_relaxation_energy_from_ions_beyond_the_cell_eV": 0.3, "states": [{"charge": 2, "net_spin_μB": 0, "structure_in_HSE06": "One Al lies 0.33 Å from a 6-fold site of Ga, with 5 O at 1.81 to 1.98 Å. A 3-fold site of O is empty, 2.26 Å from the Al. Of the host's other atoms, these have drawn together: Ga–Ga from 3.61 to 2.76 Å.", "relaxation_energy_eV": {"HSE06": 1.86, "DD-r²SCAN": 1.94, "HISS": 1.99, "r²SCAN": 1.72}, "phonon_energy_meV": {"HSE06": 17, "DD-r²SCAN": 16, "HISS": 16, "r²SCAN": 17}, "Huang_Rhys_factor": {"HSE06": 97.0, "DD-r²SCAN": 100.0, "HISS": 110.0, "r²SCAN": 89.0}}, {"charge": 1, "net_spin_μB": 1, "structure_in_HSE06": "One Al lies on a 6-fold site of Ga, with 5 O at 1.83 to 1.97 Å. A 3-fold site of O is empty, 2.22 Å from the Al.", "relaxation_is_a_rough_one_from_an_extended_curve_in": "HSE06, DD-r²SCAN, HISS and r²SCAN", "relaxation_energy_eV": {"HSE06": 2.41, "DD-r²SCAN": 2.34, "HISS": 2.19, "r²SCAN": 2.23}, "phonon_energy_meV": {"HSE06": 23, "DD-r²SCAN": 24, "HISS": 24, "r²SCAN": 22}, "Huang_Rhys_factor": {"HSE06": 96.0, "DD-r²SCAN": 90.0, "HISS": 82.0, "r²SCAN": 90.0}}], "electron_capture": {"reaction": "Al_Ga–v_O(+2) + e⁻ → Al_Ga–v_O(+1)", "centre": "attractive", "energy_released_eV": {"HSE06": 1.02, "DD-r²SCAN": 1.67, "HISS": 1.5, "r²SCAN": 0.81}, "barrier_rests_on_an_extended_curve_in": "HSE06, DD-r²SCAN, HISS and r²SCAN", "barrier_on_the_curves_eV": {"DD-r²SCAN": 0.07, "HISS": 0.08}, "Marcus's_barrier_eV": {"HSE06": 0.14, "DD-r²SCAN": 0.03, "HISS": 0.04, "r²SCAN": 0.17}, "absorbed_light_that_frees_the_carrier_eV": {"HSE06": 2.89, "DD-r²SCAN": 3.62, "HISS": 3.49, "r²SCAN": 2.53}, "doubts_on_the_cross_section": "An attractive centre often captures much faster through its hydrogen-like states. A value over 1.6e-13 cm² passes what s-wave scattering allows at 300 K, so it only shows that the capture is very fast.", "direct_multiphonon_cross_section_at_300_K_cm²": {"HSE06": 1.2e-15, "DD-r²SCAN": 1.2e-12, "HISS": 7.4e-13, "r²SCAN": 2.2e-16}, "its_range_among_the_hybrids_in_decades": 3.0, "in_HSE06": {"coupling_eV_per_u½Å": 0.12, "coupling_taken_at": "Al_Ga–v_O(+1)", "Sommerfeld_factor_at_300_K": 15.0, "coefficient_at_300_K_cm³_per_s": 2.8e-08, "cross_section_cm²": {"150 K": 1.9e-18, "450 K": 1.1e-14}, "its_activation_energy_near_300_K_eV": 0.17}}, "hole_capture": {"reaction": "Al_Ga–v_O(+1) + h⁺ → Al_Ga–v_O(+2)", "centre": "repulsive", "energy_released_eV": {"HSE06": 3.18, "DD-r²SCAN": 3.87, "HISS": 3.89, "r²SCAN": 2.21}, "barrier_on_the_curves_eV": {"r²SCAN": 0.07}, "Marcus's_barrier_eV": {"HSE06": 0.13, "DD-r²SCAN": 0.35, "HISS": 0.39, "r²SCAN": 0.01}, "emitted_light_eV": {"HSE06": 1.32, "DD-r²SCAN": 1.92, "HISS": 1.9, "r²SCAN": 0.49}, "its_width_at_0_K_eV": {"HSE06": 0.49, "DD-r²SCAN": 0.5, "HISS": 0.52}, "doubts_on_the_cross_section": "In r²SCAN the curves cross close to the minimum at which the coupling was taken, where a coupling that is linear in the move vanishes, so the cross-section may be off tenfold or more, mostly by being too small. A point charge overstates the repulsion of so heavy or weakly screened a carrier.", "direct_multiphonon_cross_section_at_300_K_cm²": {"HSE06": "under 1e-24", "DD-r²SCAN": "under 1e-24", "HISS": "under 1e-24", "r²SCAN": 1.5e-22}, "in_HSE06": {"coupling_eV_per_u½Å": 0.006, "coupling_taken_at": "Al_Ga–v_O(+1)", "Sommerfeld_factor_at_300_K": 1.4e-05}}, "agreement_between_methods": {"the_level_lies": {"in the gap's upper half": "HSE06, DD-r²SCAN, HISS and r²SCAN"}, "the_lower_barrier_on_the_curves_is": {"the electron's": "HSE06, DD-r²SCAN and HISS", "the hole's": "r²SCAN"}, "the_electron's_capture_is": {"not inverted": "HSE06, DD-r²SCAN, HISS and r²SCAN"}, "the_hole's_capture_is": {"inverted": "HSE06, DD-r²SCAN, HISS and r²SCAN"}, "range_of_λ_among_the_hybrids_as_percent_of_its_mean": 2}, "atoms_in_HSE06": {"orbital_that_takes_the_carrier": "By Löwdin's projections at x = 0.56 and one k-point, which can make like atoms differ, it has 27% on Ga2 (mostly p), 11% on Ga1 (mostly p) and 7% on Al1 (mostly p), and 10% on the half of the atoms that is furthest from the defect.", "bonds_and_near_distances_that_change_most_Å_from_+2_to_+1": ["Ga2–Ga1 4.415 → 3.475", "Ga2–Al1 4.482 → 3.557", "O10–Ga7 2.124 → 2.013", "Ga2–O9 1.797 → 1.876", "Ga5–O11 2.014 → 1.937", "Ga4–O12 2.013 → 1.944", "Ga3–O6 2.145 → 2.210", "Ga6–O13 1.772 → 1.836", "Ga1–Al1 3.420 → 3.357"], "shortest_distances_between_a_vacancy's_neighbours_Å": ["Ga–Al 3.42 → 3.36 (3.04 in the perfect crystal)"], "columns": "atom | place at x = 0, in Å from the defect's middle | move to x = 1, in Å | moments at x = 0 and 1, in μB | Bader charges likewise", "about_those_places": "The cell is periodic, and some of these atoms lie nearer to each other, or to the defect's middle, by their images in the next cell than by these places."}, "curves_in_HSE06": {"columns": "x | Q in u½Å | the cell's energy in eV above its own minimum, of Al_Ga–v_O(+2) | of Al_Ga–v_O(+1). Brackets mark a point that the curve leaves out, as one charge's electrons are changing their state there or before it, and a dash one that wasn't obtained.", "points": ["-0.68 | -6.18 | 2.656 | (3.688)", "-0.54 | -4.90 | 1.447 | (2.489)", "-0.39 | -3.54 | 0.642 | (1.688)", "-0.26 | -2.34 | 0.241 | (1.285)", "0.00 | 0.00 | 0.000 | (1.021)", "0.11 | 1.01 | 0.028 | (1.018)", "0.22 | 2.01 | 0.097 | (1.023)", "0.33 | 3.02 | 0.191 | (0.989)", "0.44 | 4.02 | 0.304 | (0.878)", "0.56 | 5.03 | 0.441 | 0.687", "0.67 | 6.03 | 0.616 | 0.453", "0.78 | 7.04 | 0.849 | 0.227", "0.89 | 8.05 | 1.160 | 0.062", "1.00 | 9.05 | 1.565 | 0.000", "1.17 | 10.59 | 2.385 | 0.164", "1.32 | 11.97 | 3.314 | 0.602", "1.49 | 13.51 | 4.505 | 1.379", "1.69 | 15.27 | 5.971 | 2.549"]}, "host_crystal": {"primitive_cell_Å": ["0.0000 3.0398 0.0000", "-1.3888 0.0000 5.6410", "6.1283 -1.5199 0.0022"], "supercell_matrix": [[-2, -2, -1], [-4, 1, 0], [1, -1, -2]], "nearest_image_Å": 12.6, "means_over_directions_in_r²SCAN": {"optical_permittivity": 3.78, "static_permittivity": 11.0, "mean_longitudinal_optical_phonon_meV": 80}, "masses_of_one_band_and_valley_in_HSE06": {"electron": {"density_of_states": 0.27, "harmonic_mean": 0.27}, "hole": {"density_of_states": 3.7, "harmonic_mean": 3.6}}}, "notes_on_the_results": {"notes_with_values_in_HSE06_unless_they_name_another_method": ["This Al_Ga–v_O(+2) lies 0.32 eV above the lowest that was found at that charge, which lies on site 2 of Ga's 2 kinds (6 O at a mean 2.00 Å in the crystal) and site 2 of O's 3 kinds (4 Ga at a mean 2.01 Å in the crystal) and is no longer the defect as it's named. The level between the two charges' lowest states, which needs a change of site, is at 3.50 eV from the valence band's edge.", "Al_Ga–v_O(+1) is never the lowest charge if another defect of the same atoms counts at +2 (a negative U), by at least 0.65 eV: +2 and 0 are equal at 2.85 eV from the valence band's edge, though their lowest states and its own aren't all on one kind of site.", "In the search for starts this pair at +1 lay above its separated parts at every Fermi level, so there it isn't bound, and would last only while they can't move.", "In HSE06, DD-r²SCAN, HISS and r²SCAN an atom moves by over 0.6 Å, so one straight vibration describes the change only roughly."]}, "run_times": ["HSE06 relaxation and search for lower electronic states in our DFT code, 4 runs (169 atoms): 22 to 34 s each on one H100.", "HSE06 in our DFT code: both charges' relaxations, the points of both curves, and the searches for lower electronic states (169 atoms): 231 s on one H100.", "HSE06 relaxation of the perfect supercell, and band edges in the primitive cell, in our DFT code (170 atoms): 19 s on one H200.", "HSE06 electron–phonon couplings with the band edges in our DFT code (169 atoms): 112 s on one H100.", "DD-r²SCAN in our DFT code: both charges' relaxations, the points of both curves, and the searches for lower electronic states (169 atoms): 301 s on one H100.", "DD-r²SCAN relaxation of the perfect supercell, and band edges in the primitive cell, in our DFT code (170 atoms): 17 s on one H200.", "HISS in our DFT code: both charges' relaxations, the points of both curves, and the searches for lower electronic states (169 atoms): 306 s on one H100.", "HISS relaxation of the perfect supercell, and band edges in the primitive cell, in our DFT code (170 atoms): 51 s on one H200.", "r²SCAN in our DFT code: both charges' relaxations, the points of both curves, and the searches for lower electronic states (169 atoms): 1,500 s on 32 vCPUs (Intel Xeon Platinum 8488C).", "r²SCAN relaxation of the perfect supercell, and band edges in the primitive cell, in our DFT code (170 atoms): 20 s on 32 vCPUs (AMD EPYC)."]}